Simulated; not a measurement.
{"title": "The binding of Ti–Cl pairs in Cu", "host": {"structure": "face-centred cubic", "space_group": "Fm-3m (225)", "sites_in_the_supercell": 108, "its_shortest_side_Å": 10.7}, "method": "Plane-wave PAW DFT in VASP 6.6.1, at 0 K and with no zero-point energy, in one periodic supercell of the ideal crystal. The learned potential PET-MAD proposed starts, and r²SCAN relaxed them. PBEsol and RPBE are single points on those structures, scaled to each one's own volume, and might themselves prefer others. All three share r²SCAN's corrections for a denser k-mesh and for elastic images. Relaxations were at a fixed lattice, at 420 eV on a 2×2×2 shifted mesh. The pairs' began shaken, and any symmetry that they nearly ended with was then made exact. The guests' values are from final single points at 500 eV, on a 4×4×4 shifted mesh, with Gaussian smearing of 0.2 eV extrapolated to none. The denser mesh is 6×6×6 shifted, with r²SCAN's density held, so VASP warns of its stress and forces, which aren't used. The potential relaxed 16 placings of the pair, and r²SCAN 3 of those: the nearest few, and the potential's lowest. So a lower form, or a bound one further apart, can have been missed. Sites are compared without the correction for images, with a replaced atom going to the bulk. Alone, Ti was relaxed with spin. No lone moment over 0.15 μB lasted, and the pairs ran without spin. A run with spin began with a few cycles of PBEsol+U, which aren't meant to converge, so that its moments started full. No value has a U.", "definitions": "A binding energy is the total energy of the two lone guests' cells, less that of the pair's cell and the perfect one, so it's positive where they attract. It's corrected for each cell's elastic energy with its periodic images, by point dipoles in an anisotropic continuum, from r²SCAN's stresses and stiffness in all three methods. Each guest is on the site that r²SCAN found lowest for it alone, of those listed as tried, and may shift in a pair. Only the lowest place of each sort is given, and another, such as a second kind of void, can lie within 0.03 eV. The host lacks only the atoms that the guests replace. No further vacancy, antisite or third guest takes part, and nothing precipitates, though any of those may lie far lower. Spins are collinear, with no spin–orbit coupling. A relaxation volume is that by which the free crystal would swell, and a moment is that in the atom's own sphere. A guest's neighbours are the host's atoms up to 0.35 Å beyond its nearest. A lone guest's offset of under 0.1 Å from its site may only be left from a shaken start.", "lab_check": "Pairs of two substitutional guests narrowly missed one of our marks against measurements. For five first-neighbour pairs of In in Cu and Ag, measured by perturbed angular correlation (tabulated by Baumvol et al., Phys. Rev. B 22, 5115), r²SCAN's mean error is 0.032 eV, or 29% of their mean binding, where the mark was 30%. But its mean error in their differences is 78% of the mean difference, where the mark was 70%. The sign is right in those five, and in five of six others of In in Ag (measured by Sternik and Królas). The sixth, In–Mn, attracts in the lab, while r²SCAN finds next to no binding. No other host, and no non-metal guest, was checked.", "known_errors": "The cell's size is probably the largest error. Going from 108 to 256 atoms moved r²SCAN's binding energy of the closest pair by 0.004 eV (2%) for Al–Al in Cu and 0.005 (10%) for Cu–Cu in Al, but by 0.08 (48%) for Ti–O in Al, whose greatest fell by 0.06 (60%). So one of under about 0.1 eV may be the cell's, even where the methods agree. Relaxing at the coarser settings can leave 0.02 eV, which is 20% of a weak binding of 0.1 eV. In five cases, denser meshes moved r²SCAN's by up to 0.024 eV (at most 14% of a case's largest), and the other two methods', with the shared correction, by up to 0.04 (at most 42%). In two, a higher cutoff with harder datasets moved them by up to 0.008 eV (5%). Those tests moved a lone guest's relaxation volume by up to 1.3 Å³ (20%). A harder search with the same potential, from another seed, found no lower pair in 6 of 6 cases. All these tests were in Al or Cu, but for one of the self-consistent mesh in Mo. Halving the smearing moves a binding energy by 0.005 eV on average (5% of a weak one), and by up to 0.025. No second code has repeated these values.", "host's_volume_per_atom_Å³": {"r²SCAN": 11.39, "PBEsol": 11.31, "RPBE": 12.41}, "lone_guests_in_r²SCAN": {"Ti": {"site": "in place of Cu", "neighbours_Å": "12 Cu at 2.57", "off_its_site_Å": 0.0, "Bader_charge": 1.39, "moment_μB": 0.0, "relaxation_volume_Å³": 5.2, "principal_elastic_dipoles_eV": [5.3, 5.3, 5.3]}, "Cl": {"site": "in place of Cu", "other_sites_tried_eV_above_it": {"between the sites": 2.42}, "neighbours_Å": "2 Cu at 2.59, 3 Cu at 2.60, 2 Cu at 2.62, 2 Cu at 2.63, 1 Cu at 2.64, 2 Cu at 2.65", "off_its_site_Å": 0.04, "Bader_charge": -0.61, "relaxation_volume_Å³": 8.8, "principal_elastic_dipoles_eV": [8.9, 9.0, 9.0]}}, "pairs": [{"distance_Å": 2.35, "binding_energy_eV": {"r²SCAN": 0.242, "PBEsol": 0.243, "RPBE": 0.249}, "of_which_the_corrections_eV": {"for_images": 0.022, "to_the_densest_mesh": -0.017}, "r²SCAN": {"their_sites'_distance_Å": 2.53, "shared_neighbours": 4, "change_in_relaxation_volume_Å³": 0.2, "host's_largest_move_Å": 0.17, "Ti": {"neighbours_Å": "1 Cu at 2.54, 4 Cu at 2.56, 2 Cu at 2.58, 4 Cu at 2.67", "off_its_site_Å": 0.04, "Bader_charge": 1.4}, "Cl": {"neighbours_Å": "4 Cu at 2.59, 2 Cu at 2.61, 4 Cu at 2.73, 1 Cu at 2.82", "off_its_site_Å": 0.22, "Bader_charge": -0.65}}}, {"distance_Å": 4.0, "binding_energy_eV": {"r²SCAN": -0.16, "PBEsol": -0.152, "RPBE": -0.117}, "of_which_the_corrections_eV": {"for_images": 0.019, "to_the_densest_mesh": -0.023}, "r²SCAN": {"their_sites'_distance_Å": 3.57, "shared_neighbours": 0, "host's_largest_move_Å": 0.13, "Ti": {"neighbours_Å": "4 Cu at 2.56, 8 Cu at 2.58", "off_its_site_Å": 0.04, "Bader_charge": 1.38}, "Cl": {"neighbours_Å": "4 Cu at 2.40, 4 Cu at 2.65", "off_its_site_Å": 0.39, "Bader_charge": -0.6}}}, {"distance_Å": 4.58, "binding_energy_eV": {"r²SCAN": 0.054, "PBEsol": 0.054, "RPBE": 0.064}, "of_which_the_corrections_eV": {"for_images": 0.02, "to_the_densest_mesh": -0.012}, "r²SCAN": {"their_sites'_distance_Å": 4.37, "shared_neighbours": 2, "change_in_relaxation_volume_Å³": 0.1, "host's_largest_move_Å": 0.11, "Ti": {"neighbours_Å": "2 Cu at 2.55, 5 Cu at 2.56, 2 Cu at 2.57, 3 Cu at 2.58", "off_its_site_Å": 0.02, "Bader_charge": 1.39}, "Cl": {"neighbours_Å": "2 Cu at 2.48, 2 Cu at 2.54, 1 Cu at 2.55, 2 Cu at 2.63, 1 Cu at 2.68, 2 Cu at 2.71, 2 Cu at 2.74", "off_its_site_Å": 0.19, "Bader_charge": -0.61}}}], "greatest_binding_energy_of_these_eV": {"r²SCAN": 0.242, "PBEsol": 0.243, "RPBE": 0.249}, "the_methods'_agreement": {"the_closest_form": "attracts in r²SCAN, PBEsol and RPBE", "each_method's_lowest_form": "attracts in r²SCAN, PBEsol and RPBE", "methods_that_prefer_another_form_than_r²SCAN's_by_over_0.02_eV": "none"}, "pairing_constant": {"about": "The number of pairs over the product of the lone guests' numbers, all three counted per host atom, in a dilute solution at equilibrium. It's summed over the listed forms that bind, each by its number of orientations, and has no vibrational or magnetic entropy, so it's good only to an order of magnitude at best. It's less sure where a lone guest rattles on its site, as F does in Cu, whose 24 orientations could as well count as one. The guests may not move fast enough to reach it.", "log10_at_100_°C": {"r²SCAN": 4.4, "PBEsol": 4.4, "RPBE": 4.4}, "log10_at_400_°C": {"r²SCAN": 2.9, "PBEsol": 2.9, "RPBE": 3.0}}, "atoms_near_r²SCAN's_lowest_pair_Å": "Ti 0.00 0.00 0.00; Cl 1.66 -1.66 0.00; Cu -1.80 1.80 0.00; Cu -1.80 -0.02 1.82; Cu 0.02 1.80 1.82; Cu -1.80 -0.02 -1.82; Cu 0.02 1.80 -1.82; Cu 1.84 1.81 0.00; Cu -1.81 -1.84 0.00; Cu 1.85 0.06 1.92; Cu 1.85 0.06 -1.92; Cu -0.06 -1.85 1.92; Cu -0.06 -1.85 -1.92; Cu 3.65 0.03 0.00; Cu -0.03 -3.65 0.00; Cu 1.82 -3.66 1.85; Cu 1.82 -3.66 -1.85; Cu 3.66 -1.82 1.85; Cu 3.66 -1.82 -1.85; Cu 3.65 -3.65 0.00", "run_times": ["a reference's energy against its size, by r²SCAN in VASP (1 atoms): 138 s on 32 vCPUs (AMD EPYC).", "a reference's energy against its size, by PBEsol in VASP (1 atoms): 50 s on 32 vCPUs (AMD EPYC).", "a reference's energy against its size, by RPBE in VASP (1 atoms): 55 s on 32 vCPUs (AMD EPYC).", "a relaxation by r²SCAN at the quick settings, in VASP, 10 runs (108 to 109 atoms): 539 to 4,954 s each on 32 vCPUs (AMD EPYC, Intel Xeon).", "the strained host, for its stiffness, by r²SCAN in VASP, 6 runs (1 atoms): 391 to 592 s each on 32 vCPUs (AMD EPYC).", "tests of the perfect cell for a distortion and a moment, by r²SCAN in VASP (108 atoms): 4,659 s on 32 vCPUs (AMD EPYC).", "a single point by r²SCAN at the final settings, and on a denser mesh with its density held, in VASP, 8 runs (108 to 109 atoms): 1,331 to 10,299 s each on 32 vCPUs (AMD EPYC, Intel Xeon).", "a search with the learned potential PET-MAD, 5 runs: 39 to 217 s each on 8 vCPUs (AMD EPYC, Intel Xeon).", "a single point by PBEsol at the final settings, in VASP, 6 runs (108 atoms): 366 to 1,824 s each on 32 vCPUs (AMD EPYC, Intel Xeon).", "a single point by RPBE at the final settings, in VASP, 6 runs (108 atoms): 449 to 3,273 s each on 32 vCPUs (AMD EPYC, Intel Xeon)."]}